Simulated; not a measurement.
{"formula": "TlAgS", "space_group": "Pnma", "property": "lattice thermal conductivity", "of": {"temperature_K": 300}, "method": {"name": "the phonons' Boltzmann equation with three-phonon, four-phonon and isotope scattering, and wave-like tunnelling between branches, on forces from r²SCAN", "program": "The DFT code, phono3py 4.13 and FourPhonon 1.3, with our own scripts for the force constants", "known_error": "In our tests near 300 K, some in PBEsol, crystals that were too anharmonic for this method or had imaginary modes came out at 0.3 to 4 times the measured value."}, "notes": ["The crystal is taken as perfectly ordered, and any mixing of its elements on one kind of site, as in a solid solution, would usually lower the conductivity, and greatly if their masses differ widely.", "Wavevectors q are in the reciprocal axes of the conventional cell.", "The vibrations are calculated without spin–orbit coupling, which can shift them with such heavy atoms.", "The remaining notes are on the crystal's structure and ground state.", "r²SCAN puts Cu's and Ag's filled d levels too high, so such a compound's gap is typically 0.6 to 1.1 eV too narrow, and can close."], "caution": "Some of these results are doubtful; see the notes after them.", "values": {"conductivity_W_per_m_K": null}, "structure": {"cell": {"a": 9.235, "b": 4.4, "c": 7.181}, "sites": [["Tl", "4c", -0.0011, 0.25, 0.2279], ["Ag", "4c", 0.2349, 0.25, 0.5721], ["S", "4c", 0.3053, 0.25, 0.9105]], "relaxed_in": "r²SCAN", "starting_structure": "a calculated one from the Materials Project"}, "ground_state": {"method": "r²SCAN", "program": "dft", "energy_above_hull_meV_per_atom": 13, "magnetic_order": "none"}, "notes_on_the_results": {"notes": ["The conductivity isn't settled, since in displacements as large as thermal motion's at 300 K the cubic forces are 32.4% of the harmonic ones, and we trust force constants of the lattice at rest only up to 30%. The fitted force constants give no imaginary phonon.", "Its phonons' widths are on average 11.4% of their frequencies, where we trust this perturbation theory only up to 8%. Without four-phonon scattering, whose calculated rates are unsure once they are so high, the mean width would be 7.4%. The solution itself came to 0.36 W/(m K), as a mean over directions. That and the figures below may be far off, and count as no values. In our tests, crystals that were too anharmonic mostly came out at 0.4 to 0.9 times their measured conductivities, but CuI at 4 times. The force constants were fitted to the forces in 118 randomly displaced supercells, with Born charges found by perturbation theory with r²SCAN.", "By direction, the solution came to 0.25 W/(m K) along a, 0.45 along b and 0.39 along c.", "The heat capacity is 1.65 MJ/(m³ K). In displacements as large as classical thermal motion's, the cubic forces are 32% of the harmonic ones. The strongest bonds set that figure, which says little of a loosely held atom. Over all the modes, most of which carry little heat, the phonons' widths are on average 11.4% of their frequencies, and would be 7.4% without four-phonon scattering. Four-phonon collisions make 29% of the scattering of those that carry the heat.", "Half of the heat is carried by phonons below 28 cm⁻¹, and nine tenths below 236, in a spectrum that reaches 282 and whose widest gap runs from 160 to 201. Half is carried by free paths of over 1.3 nm, in modes that hold 4.4% of the heat capacity. Half is carried by phonons that are faster than 1.0 km/s, and half by those that live longer than 2.1 ps. These medians follow whichever modes still carry the heat, so more scattering can raise them.", "By frequency, in steps of 25 cm⁻¹ from zero, the shares of the heat are 47, 19, 4, 4, 4, 5, 0, 0, 2 and 9%, with 5% above 250. By branch, counted from the lowest at each wavevector, the first 6 carry 17, 18, 14, 3, 2 and 1%, and the other 30 together 45%.", "These are the 8 modes with the largest shares of the heat on this mesh of 637 wavevectors, each with its number of equivalent wavevectors, its frequency, speed and lifetime, and their joint share: branch 3 at q = (0, 1/13, 0), ×2, 18 cm⁻¹, 2.8 km/s, 8.8 ps, 2.6%; branch 2 at q = (0, 1/13, 0), ×2, 7 cm⁻¹, 1.2 km/s, 39 ps, 2.2%; branch 1 at q = (0, 0, 1/7), ×2, 8 cm⁻¹, 1.2 km/s, 34 ps, 2.0%; branch 3 at q = (0, 0, 1/7), ×2, 16 cm⁻¹, 2.3 km/s, 8.7 ps, 1.9%; branch 3 at q = (1/7, 1/13, 0), ×4, 19 cm⁻¹, 2.3 km/s, 5.8 ps, 1.9%; branch 3 at q = (1/7, 0, 1/7), ×4, 20 cm⁻¹, 2.0 km/s, 5.5 ps, 1.5%; branch 1 at q = (0, 1/13, 0), ×2, 7 cm⁻¹, 1.1 km/s, 28 ps, 1.3%; branch 3 at q = (1/7, 0, 0), ×2, 10 cm⁻¹, 1.9 km/s, 12 ps, 1.2%. The modes nearest Γ also stand for the longer waves that the mesh misses, so their shares, and those of the lowest frequencies, depend on the mesh. The four-phonon rates are sampled at random, so the lifetime and share of a mode that is scattered mostly that way can be far off.", "It would be 28% higher without four-phonon scattering, the same with one isotope of each element, and the same by relaxation times, which treat every collision as resisting the flow. Tunnelling between modes gives 38% of it, or 0.14 W/(m K), which is left out of the shares of the heat above. Our own correction for the longest sound waves, which phono3py's mesh samples poorly, gives 6% of the conductivity. In grains of 100 nm, whose walls scatter every phonon, it is 0.35 W/(m K), or 97% as much. That includes 0.14 W/(m K) of tunnelling, which was calculated again with the walls' scattering added to the modes' widths. Of the heat in those grains, tunnelling aside, half is carried below 31 cm⁻¹ and nine tenths below 238, and the lowest three branches carry 45%. With tunnelling, the conductivity within such a grain is 0.24 W/(m K) along a, 0.43 along b and 0.37 along c. Tunnelling isn't calculated again for the mean values without four-phonon scattering and with one isotope of each element, but is held at 0.14 W/(m K).", "By the fitted force constants, the lowest optical mode at Γ is 24 cm⁻¹, moving the atoms mostly along b, with 81% of its kinetic energy on Tl and 16% on Ag; and the lowest mode of the waves that double the cell, at q = (1/2, 0, 0), is 17 cm⁻¹, moving the atoms mostly along b, with 71% of its kinetic energy on Tl and 24% on Ag. Under 40 cm⁻¹ the fit can be off by tens of cm⁻¹, and can hide a weak instability. A mode can be low because its atoms are heavy, so these shares needn't show which atom is held most loosely.", "At 300 K its phonons are strongly damped. Heat then also shifts their frequencies, which is left out, and can change the value by a third or more.", "A separate calculation of its harmonic spectrum, by frozen waves, found no imaginary mode at its own wavevectors.", "The remaining notes are on the crystal's structure and ground state.", "The crystal's relaxation moved far from the starting structure."]}, "run_times": {"this_property": ["Drawing of randomly displaced supercells: 1 s on 4 vCPUs (AMD EPYC).", "r²SCAN single point, 94 runs: from 9 s (60 atoms, 4 k-points) to 24 s (60 atoms, 12 k-points) on 16 vCPUs (AMD EPYC), summing to 24 min.", "r²SCAN single point, 28 runs: from 19 s (36 atoms, 8 k-points) to 28 s (36 atoms, 2×2×2 k-mesh) on 4 vCPUs (AMD EPYC), summing to 11 min.", "r²SCAN DFPT permittivity and Born charges with their ground state (12 atoms, 144 k-points, further k-points of its own for the field's response): 75 s on 16 vCPUs (AMD EPYC).", "phono3py and FourPhonon, phonon Boltzmann transport with three-phonon scattering and randomly sampled four-phonon processes, after a fit of force constants to given forces (12 atoms, 637 three-phonon q-points): 2.1 min on 16 vCPUs (AMD EPYC).", "Together these used 7.9 vCPU-hours."]}}